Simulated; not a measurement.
{"formula": "Al", "space_group": "Fm-3m", "property": "relaxed structure and ground state", "method": {"name": "SCAN", "program": "VASP 6.6.1", "in_general": "The crystal is relaxed with density functional theory in VASP, a plane-wave PAW code, using SCAN, a meta-GGA functional, with spin. DFT starts from a learned potential's guess (PET-MAD or PET-OMat) where that lies near the starting structure, and from the starting structure too where the guess goes far. A few collinear magnetic orders are tried wherever a moment survives, and the relaxation keeps the starting symmetry unless such an order lowers it. All this is at 0 K, for perfectly ordered crystals, without zero-point energy, spin–orbit coupling, a Hubbard U or long-range dispersion forces. VASP gives the energies, forces and stresses, and our own optimiser moves the atoms and the cell, with the stress corrected for the finite cutoff."}, "values": {"volume_Å3_per_atom": 16.05, "density_g_per_cm3": 2.79, "formation_energy_eV_per_atom": 0.0, "band_gap_eV": 0.0, "magnetic_order": "none"}, "structure": {"cell": {"a": 4.004}, "sites": [["Al", "4a", 0, 0, 0]], "relaxed_in": "SCAN", "starting_structure": "a measured one from the Crystallography Open Database", "before_relaxation": {"space_group": "Fm-3m", "cell": {"a": 4.05}, "sites": [["Al", "4a", 0, 0, 0]]}}, "measured": ["Measured at 298 K: a = 4.050 Å (Straumanis, Journal of Applied Physics, 1949; COD 9012002). The relaxed volume is 3.4% smaller."], "notes_on_the_results": {"notes": ["Relaxed Al: space group Fm-3m, 1 atom in the primitive cell, 16.05 Å³ per atom, 2.79 g/cm³", "Neighbours: Al has 12 Al at 2.83 Å [cuboctahedron].", "Formation energy: 0.000 eV per atom, from fcc Al (space group Fm-3m).", "Magnetism: no moments survive from a start with parallel spins.", "Band gap (SCAN): none, so it is a metal. The density of states at the Fermi level, averaged over about 0.1 eV, is 0.40 per eV per atom."]}, "run_times": {"this_calculation": ["VASP, SCAN single point (1 atom, 7×7×7 k-mesh, spin-polarised, light settings): 9 s on 4 vCPUs (AMD EPYC).", "The learned potential PET-OMat, finite-difference Hessian to precondition DFT's relaxation, 2 runs (1 atom): 8 to 10 s each on 4 vCPUs.", "VASP, SCAN relaxation, 2 runs (1 atom, 3 steps): 22 s (14×14×14 k-mesh) and 90 s (19×19×19 k-mesh) on 4 vCPUs (AMD EPYC).", "VASP, SCAN single point with band energies (1 atom, 14×14×14 k-mesh, bands at 232 k-points): 58 s on 4 vCPUs (AMD EPYC).", "Together these used 13 vCPU-minutes."]}}